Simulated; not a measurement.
{"title": "A matched pair for the selective deposition of Ru: Ru(PhEt)(Et-chd), with BuSH as the inhibitor, on Ru(0001) and on SiO₂", "precursor": "Ru(PhEt)(Et-chd) [(1-ethyl-1,4-cyclohexadiene)(ethylbenzene)ruthenium]", "inhibitor": "BuSH [butanethiol]", "co-reactant": "H₂ [hydrogen]", "series": ["Selective deposition: each precursor, after BuSH [butanethiol], on two surfaces. The first is bare Ru(0001), and the second is amorphous SiO₂ with 4.1 OH per nm²", "Selective deposition: Ru(PhEt)(Et-chd) [(1-ethyl-1,4-cyclohexadiene)(ethylbenzene)ruthenium], after each inhibitor, on two surfaces. The first is bare Ru(0001), and the second is amorphous SiO₂ with 4.1 OH per nm²"], "method": "Plane-wave PAW DFT, on periodic slabs. Learned potentials quenched any glass and proposed the poses and paths, and r²SCAN+rVV10 refined the lowest, so it gives the structures, bond lengths and charges. The other functionals' energies are single points on those structures, with hybrids only where the slab has a gap. A lower pose or path may exist, and only a few sorts of first reaction were searched. On a layer those were up to three sorts at what is left of the surface, and one attack on the inhibitor.", "known_errors": "Such calculations failed our test of whether they predict a measured selectivity. A kinetic rule, which we fixed beforehand, turned their energies into a call of growth on one surface, on the other, or with no selectivity. It was right for 22 of 50 published cases (44%), where always saying “no selectivity” is right for 25. Of the 25 selective cases it got 6 and had 3 backwards, and it called 9 of the other 25 selective. Where all the functionals agreed it was right for 19 of 38. On 24 further cases it got 11, as does that same guess. This tests the slabs, the energies and that rule together, and says nothing of any one energy's accuracy. The simpler comparisons of rates that are given here weren't tested themselves, and neither they nor the methods' agreement should be read as a forecast of whether or where a film grows. Each surface is one small, ideal patch, which is taken to stay as it is. A rate is that of the most reactive site that was found, however scarce, so a face with few such sites can seem as reactive as one with many. Steps, grain boundaries, dirt, later reactions, the precursor's decomposition in the gas and the growth of nuclei are left out, so a ratio of first steps' rates isn't a film's selectivity. This method's transition states missed our check against measurements: r²SCAN+rVV10 put 18 of 19, mostly of small molecules on silicon and metals, lower against the gas than experiments do, and was off by 0.38 eV on average (76% of their mean size, or 3.7 decades in a rate at 250 °C), and rev-vdW-DF2 by 0.30 eV (59%). A second check judged r²SCAN+rVV10's mean errors by pass marks that we fixed beforehand. Its measurements are mostly of small molecules, and its desorptions mostly of weakly bound ones, near 200 K. The 55 free-energy barriers to desorption from metals were 22% off, mostly too high, which passes, but is no better than guessing one value for all (rev-vdW-DF2 was 30% off, mostly too low, and misses). Without Au and Ag r²SCAN+rVV10's error is 32%, which would miss. The 31 on bare oxides and graphite were 18% off, which passes (rev-vdW-DF2 was 29% off, and misses). The 20 prefactors of desorption were 1.5 decades off, mostly too high, which only just passes, but is no better than guessing one value for all. The 16 free-energy barriers to a first reaction on metals were 26% off, mostly too low, which misses (rev-vdW-DF2 was 26% off, mostly too low, and misses). The 14 free-energy barriers to a layer's decomposition on metals were 51% off, mostly too high, which misses, and is no better than guessing one value for all (rev-vdW-DF2 was 50% off, and misses). The worst was four times too high, in a perfect layer that left its fragments no free site, and 3 more layers gave no value. The 10 chances that a precursor reacts at a collision were 4.2 decades off, too high in 8, which misses, and is no better than guessing one value for all (rev-vdW-DF2 was 4.0 decades off, too high in 8, and misses). About half of those references are our estimates from the dose that saturates a face, whereas the calculation is for its best site. The 12 chances that H₂ or CH₄ reacts at a collision with a metal were 1.6 decades off, too high in 12, which passes (rev-vdW-DF2 was 1.0 decades off, too high in 10, and passes). The 43 full layers' densities were 27% off, which misses. On metals the outcome was right for 42 of 43 molecules that react on heating, and 18 of 27 that leave whole, which misses. Another 5 of its slowest cases hadn't ended. No rate was checked for a precursor of Mo, Ru or Hf, on a native oxide, or for any precursor on a layer. The SiO₂ slab isn't in its lowest form. The values here count from the slab as it was prepared, unless they say otherwise.", "definitions": "Energies are electronic ones, in eV, with no zero-point term. A binding energy, a top and a reaction energy count from the surface and the molecule apart, and are negative where they lie lower. A reaction's top is its highest saddle, or what stands in for one, and its products may lie higher still. Its barrier is that top above the whole molecule's bound state, as it's given. No barrier was searched between that state and the gas or a path's start, so the desorption barrier is taken as the binding's size. A reaction's values are those of the site where its path was followed, and its product may lie lower at another. A table of the fastest reaction's rates takes each method's own fastest at each temperature. But on a layer each reaction's way in from the gas was followed too, and gives the top where it's the harder step. A layer's loss counts from the intact layer, with any co-reactant apart. It's that of one of the better-held molecules, so a weaker one may go sooner, and the last ones later. A method that has no value for it is given r²SCAN+rVV10's in the fates. Those and the uptakes are a freshly dosed layer's, before any co-reactant. A star marks what is bound to the surface, and ·H a molecule or ligand that has taken up a hydrogen.", "rates": {"about": "Rates are by transition-state theory, from each named method's energies on r²SCAN+rVV10's structures, with a value for each temperature. The spread is the range of the methods' logarithms. rev-vdW-DF2 and optB88-vdW are close kin, so their agreement shows little. Gases are ideal, with their translation, rigid rotation, symmetry number and spin. Calculated vibrations are r²SCAN+rVV10's harmonic ones, of the whole molecule and of the surface's light atoms that it engages. A small imaginary one counts as real, and any under 50 cm⁻¹ is raised to that. Estimated vibrations come from a rule of ours, which turns a gas's rigid motions into soft vibrations and is fitted to calculated ones, so their prefactors are only typical ones. On 919 calculated states, most of them outside that fit, it misses the free energy's thermal part by 12% on average (about 13-fold in a rate at 280 °C), and by far more with bulky ligands, so it's shifted to match a like calculated state where there is one. For a bulky precursor that is bonded or reacting on an insulator's layer, that shift instead comes from fits of ours to how tightly its structure is held, made on about 4,000 calculated states. With each face left out in turn, they miss those states' thermal part by 5% on average (about threefold in a rate at 250 °C). They're less sure in the most crowded states, and at a top that is no saddle. On a conductor's layer the same fits are used, and are less sure, since they were made on insulators. They're corrected there by half of their mean miss on the clean face, for that precursor or else for others. Every site is taken to cover 0.2 nm², to match the calculated one, to ignore its neighbours and to trap each molecule that strikes it while it's empty. Desorption follows from that by detailed balance. “At once” marks a constant over kT/h, about 10¹³ s⁻¹, where this theory fails and no spread is given. A reaction's rate is how fast an unreacted site is converted for good, if that were its only reaction. A product can fall back until its by-product leaves, or until a further step uses it up, which is assumed to take a second. Only the time that a site spends unreacted is counted, so a rate can exceed that step's. A layer's group that leaves as a molecule counts as lost only once it's in the gas. An H atom that splits off an arriving molecule on a metal is assumed not to return. The rate includes the wait for a molecule, so it can't exceed the collisions, and methods that all reach that limit may still differ on the barrier. Tunnelling, other conformers and a weakly bound molecule's free gliding are left out, so the spread isn't the whole error. These are single steps on an ideal face, and not rates of growth.", "celsius": [150, 250, 350], "pressures_Pa": {"precursor": 10, "inhibitor": 100, "co-reactant": 100}}, "surfaces": {"Ru(0001)": {"is": "bare Ru(0001)", "work_function_eV": {"r²SCAN+rVV10": 5.15}}, "SiO₂": {"is": "amorphous SiO₂ with 4.1 OH per nm²", "note": "This is one patch of 1.5 nm² of one glass, whose sites differ from each other and from other patches'. It has strained small rings, and hollows about 5 Å deep.", "its_form_here": "These are the values of another form of the surface, 0.02 eV below the prepared one in r²SCAN+rVV10, to which it relaxed once a molecule was taken off.", "slab's_band_edges_from_the_vacuum_eV": {"r²SCAN+rVV10": {"highest_filled": -7.92, "lowest_empty": -1.73}, "HSE06-D3(BJ)": {"highest_filled": -8.86, "lowest_empty": -1.54}}}}, "precursor_on_the_clean_surfaces": {"Ru(0001)": {"cell": "1.01 nm², 64 atoms before the gas, 3×3 k-points and 510 eV", "doubts": ["Some of these results are doubtful; see the notes after them."], "whole_molecule": {"shortest_distances_Å": {"its Ru to the face's Ru": 2.38, "its C to the face's Ru": 2.14}, "its_most_stretched_bond": "Ru–C, by 91%", "bader_charge_of_the_bound_molecule_e": -0.54, "binding_energy_eV": {"r²SCAN+rVV10": -3.4, "rev-vdW-DF2": -2.82, "optB88-vdW": -2.79, "spread": "0.61 eV (18%)"}, "vibrations": "calculated", "desorption": {"log10_prefactor_per_second_at_250_C": 18.6, "log10_rate_constant_per_second": {"r²SCAN+rVV10": [-23.3, -15.2, -9.8], "rev-vdW-DF2": [-16.3, -9.6, -5.1], "optB88-vdW": [-16.0, -9.3, -4.9], "spread": [7.3, 5.9, 4.9]}}}, "fastest_reaction_by_r²SCAN+rVV10_at_250_C": {"equation": "Ru(PhEt)(Et-chd) → Ru(PhEt)* + Et-chd*", "doubts": ["Some of these results are doubtful; see the notes after them."], "sort": "scission of its Ru–Et-chd bond", "lengths_at_its_top_Å": {"Ru–C, parting": 2.86}, "bader_charge_of_the_gas's_atoms_at_its_end_e": -0.43, "reaction_energy_eV": {"r²SCAN+rVV10": -4.92, "rev-vdW-DF2": -4.2, "optB88-vdW": -4.24, "spread": "0.72 eV (15%)"}, "vibrations": "calculated", "log10_prefactor_per_second_at_250_C": 14.5, "notes_on_the_results": {"doubts": ["Its saddle is that of one stage of the reaction, and wasn't joined to the reactants and the product, so a higher one may lie on the way.", "On its path the molecule comes near its periodic image, so the values include that contact."]}}, "notes_on_the_results": {"doubts": ["The bound molecule comes within 2.3 Å of its periodic image, so its energy includes that contact.", "The bound molecule has a bond far longer than in the gas (Ru–C, by 91%), so it's only loosely called whole. Its binding, and the barriers that count from it, are those of a molecule that has already opened or partly come apart."]}}}, "inhibitor_on_the_clean_surfaces": {"Ru(0001)": {"cell": "1.01 nm², 64 atoms before the gas, 3×3 k-points and 510 eV", "whole_molecule": {"shortest_distances_Å": {"its S to the face's Ru": 2.3}, "bader_charge_of_the_bound_molecule_e": -0.01, "binding_energy_eV": {"r²SCAN+rVV10": -2.08, "rev-vdW-DF2": -1.77, "optB88-vdW": -1.71, "spread": "0.37 eV (18%)"}, "vibrations": "calculated", "desorption": {"log10_prefactor_per_second_at_250_C": 18.3, "log10_rate_constant_per_second": {"r²SCAN+rVV10": [-5.8, -1.2, 1.9], "rev-vdW-DF2": [-2.1, 1.8, 4.5], "optB88-vdW": [-1.4, 2.4, 4.9], "spread": [3.6, 3.0]}}}, "fastest_reaction_by_r²SCAN+rVV10_at_250_C": {"equation": "BuSH → SBu* + H*, by S–H scission", "sort": "scission of its S–H bond", "lengths_at_its_top_Å": {"S–H, parting": 1.4}, "bader_charge_of_the_gas's_atoms_at_its_end_e": -0.54, "vibrations": "calculated", "log10_prefactor_per_second_at_250_C": 12.3}, "other_reactions": [{"equation": "BuSH → C₄H₉S* + H*, by C–H scission", "doubts": ["Some of these results are doubtful; see the notes after them."], "notes_on_the_results": {"doubts": ["Its reaction energy is that of a lower form of the product, to which no way was calculated."]}}]}, "SiO₂": {"cell": "1.45 nm², 101 atoms before the gas, 1×1 k-points and 540 eV", "whole_molecule": {"shortest_distances_Å": {"its S to the face's H": 2.17}, "bader_charge_of_the_bound_molecule_e": 0.09, "binding_energy_eV": {"r²SCAN+rVV10": -0.94, "rev-vdW-DF2": -0.9, "optB88-vdW": -1.14, "HSE06-D3(BJ)": -1.03, "ωB97M-V": -0.94, "spread": "0.24 eV (26%)"}, "vibrations": "calculated", "desorption": {"log10_prefactor_per_second_at_250_C": 17.4, "log10_rate_constant_per_second": {"r²SCAN+rVV10": [7.6, 9.5, 10.8], "rev-vdW-DF2": [8.1, 9.9, 11.1], "optB88-vdW": [7.5, 9.1], "HSE06-D3(BJ)": [6.5, 8.6, 10.0], "ωB97M-V": [7.6, 9.5, 10.8]}}}, "fastest_reaction_by_r²SCAN+rVV10_at_250_C": {"equation": "OH* + BuSH → SBu* + H₂O", "sort": "condensation of its S–H with the face's O–H group", "lengths_at_its_top_Å": {"S–H, parting": 1.68, "Si–O, parting": 1.74, "H–O, forming": 1.16, "Si–S, forming": 2.47}, "desorption_barrier_of_the_by_product_eV": {"r²SCAN+rVV10": 0.2, "rev-vdW-DF2": 0.06, "optB88-vdW": 0.13, "HSE06-D3(BJ)": 0.06, "ωB97M-V": 0.17, "spread": "0.14 eV (70%)"}, "vibrations": "calculated", "log10_prefactor_per_second_at_250_C": 11.9}, "other_reactions": [{"equation": "BuSH → SBu* + H*, by S–H scission, opening one of the face's Si–O bonds", "notes_on_the_results": {"doubts": ["At 250 °C its product mostly falls back.", "A path with a saddle 0.12 eV lower was passed over, for its poorer product or its other stages."]}}]}}, "inhibitor_layers": {"Ru(0001)": {"form": "a layer of C₄H₉S from BuSH, held by S–Ru bonds (BuSH → C₄H₉S* + ½ H₂)", "molecules_in_the_cell": 9, "molecules_per_nm2": 5.7, "height_Å": 7.7, "bonds_to_the_face": {"S–Ru": {"for_each_molecule": 2.8, "mean_Å": 2.37}}, "share_of_the_face_hidden_from_above": 0.99, "widest_opening_from_above_Å": 0.2, "widest_opening_with_one_missing_Å": 2.3, "energy_of_adding_the_first_eV": {"r²SCAN+rVV10": -2.93, "rev-vdW-DF2": -2.64, "optB88-vdW": -2.6, "spread": "0.33 eV (11%)"}, "loss_by_heat": {"equation": "C₄H₉S* → C₄H₉* + S*", "doubts": ["Some of these results are doubtful; see the notes after them."], "reaction_energy_eV": {"r²SCAN+rVV10": 0.16, "rev-vdW-DF2": 0.11, "optB88-vdW": 0.09, "spread": "0.07 eV (44%)"}, "vibrations": "calculated and estimated", "log10_rate_of_crossing_its_top_per_molecule_per_second": {"r²SCAN+rVV10": [4.7, 6.3, 7.4], "rev-vdW-DF2": [5.4, 6.8, 7.8], "optB88-vdW": [5.0, 6.5, 7.6], "spread": [0.7, 0.5, 0.4]}, "notes_on_the_results": {"doubts": ["By r²SCAN+rVV10 at 250 °C its product mostly falls back, so its rate of crossing is an upper limit on its decomposing by this path.", "In C₄H₉S* → C₄H₉* + S* nothing was followed to the gas. Its products were reached by no joined path, and may still lie far above their lowest places. So the molecule may decompose nearly as fast as it crosses that top.", "Its reaction energy is that of a lower form of the product, to which no way was calculated.", "The layer is crowded, in that its weakest molecule gains 1.0 eV less than a lone one in r²SCAN+rVV10. Any one molecule's loss can relieve that, so a fast loss may only thin the layer.", "Some states of C₄H₉S* → C₄H₈ + SH* were found at another of the layer's molecules than its first path, so the atoms that are listed for those may be a bystander's."]}}, "loss_by_H₂": {"equation": "C₄H₉S* + H₂ → BuSH + H*", "doubts": ["Some of these results are doubtful; see the notes after them."], "note": "In r²SCAN+rVV10 its top is crossed far faster than this, and the rate is set by the escape of what leaves.", "reaction_energy_with_the_by_product_adsorbed_eV": {"r²SCAN+rVV10": 0.46, "rev-vdW-DF2": 0.58, "optB88-vdW": 0.65, "spread": "0.19 eV (41%)"}, "reaction_energy_with_the_by_product_in_the_gas_eV": {"r²SCAN+rVV10": 1.57, "rev-vdW-DF2": 1.49, "optB88-vdW": 1.74, "spread": "0.25 eV (16%)"}, "vibrations": "calculated", "log10_rate_per_molecule_per_second": {"r²SCAN+rVV10": [-9.5, -2.9], "rev-vdW-DF2": [-7.8, -4.5, -2.4], "optB88-vdW": [-10.8, -6.9, -4.3]}, "notes_on_the_results": {"doubts": ["Another proposed path, which might be lower, came to nothing in DFT.", "A stretch of its way has no located saddle, and a higher one may lie there.", "Its saddle is very loose, or another motion's.", "This is of H₂'s binding. No bound state of the whole molecule was found.", "The layer is crowded, in that its weakest molecule gains 1.0 eV less than a lone one in r²SCAN+rVV10. Any one molecule's loss can relieve that, so a fast loss may only thin the layer."]}}}, "SiO₂": {"form": "a layer of C₄H₉S from BuSH, held by S–Si bonds, in place of some of the face's OH (BuSH + OH* → C₄H₉S* + H₂O)", "molecules_in_the_cell": 5, "molecules_per_nm2": 3.4, "height_Å": 3.5, "bonds_to_the_face": {"S–Si": {"for_each_molecule": 1.0, "mean_Å": 2.11}}, "share_of_the_face_hidden_from_above": 0.94, "widest_opening_from_above_Å": 1.6, "widest_opening_with_one_missing_Å": 2.4, "face's_protons_left_in_the_cell": {"O–H": 1}, "energy_of_adding_the_first_eV": {"r²SCAN+rVV10": 0.24, "rev-vdW-DF2": 0.19, "optB88-vdW": 0.06, "HSE06-D3(BJ)": 0.06, "ωB97M-V": 0.2, "spread": "0.18 eV (75%)"}, "notes_on_the_results": {"doubts": ["By r²SCAN+rVV10 this form wouldn't be taken up in 100 s at 100 Pa and then stay for a second, between 100 and 300 °C, so the layer may not form.", "At 200 °C, with the inhibitor at 100 Pa and what it gives off at 0.1 Pa, this layer's free energy is about 1.7 eV a cell above that of the clean face, by r²SCAN+rVV10 and a lone molecule's thermal terms. So it would fill only with more of the inhibitor, or less of that gas."]}}}, "precursor_on_a_full_layer": {"Ru(0001)": {"note": "These take the layer as given, though r²SCAN+rVV10 doesn't show it to stay at 150 or 250 or 350 °C.", "whole_molecule": {"shortest_distances_Å": {"its H to an inhibitor's H": 2.2}, "height_of_its_Ru_above_the_undisturbed_layer's_highest_heavy_atom_Å": 3.7, "bader_charge_of_the_bound_molecule_e": 0.01, "binding_energy_eV": {"r²SCAN+rVV10": -0.57, "rev-vdW-DF2": -0.5, "optB88-vdW": -0.76, "spread": "0.26 eV (46%)"}, "vibrations": "estimated", "desorption": {"log10_rate_constant_per_second": {"r²SCAN+rVV10": ["at once", "at once", "at once"], "rev-vdW-DF2": ["at once", "at once", "at once"], "optB88-vdW": [11.4, 12.9, "at once"]}}}}, "SiO₂": "It wasn't calculated, since this layer isn't shown to stay at any of these temperatures, by any of the methods."}, "precursor_on_a_layer_with_one_molecule_missing": {"Ru(0001)": {"note": "These take the layer as given, though r²SCAN+rVV10 doesn't show it to stay at 150 or 250 or 350 °C.", "whole_molecule": {"shortest_distances_Å": {"its H to an inhibitor's H": 2.17}, "height_of_its_Ru_above_the_undisturbed_layer's_highest_heavy_atom_Å": 2.2, "bader_charge_of_the_bound_molecule_e": 0.01, "binding_energy_eV": {"r²SCAN+rVV10": -0.81, "rev-vdW-DF2": -0.71, "optB88-vdW": -1.06, "spread": "0.35 eV (43%)"}, "vibrations": "estimated", "desorption": {"log10_prefactor_per_second_at_250_C": 19.1, "log10_rate_constant_per_second": {"r²SCAN+rVV10": [10.8, 12.4, "at once"], "rev-vdW-DF2": [11.9, "at once", "at once"], "optB88-vdW": [7.8, 10.0, 11.4], "spread": [4.1, null, null]}}}}, "SiO₂": "It wasn't calculated, since this layer isn't shown to stay at any of these temperatures, by any of the methods."}, "comparison": {"about": "These are calculated steps on ideal slabs, and no forecast of whether or where a film grows, even where the methods agree. A rule that we built on such steps called 22 of 50 published cases of selective deposition rightly (44%), where always saying “no selectivity” gets 25. What follows comes from the same states as the rates above. The precursor's uptake is how often an empty site gains it for at least a second. Where the bound molecule stays that long, every collision is assumed to count, less any that a calculated saddle before that state turns back. Otherwise it's the collisions times the chance of its likeliest reaction that leaves its central atom there. It has a range where a product can fall back or carry that atom off, or where the whole molecule, if it ignored its neighbours, would fill most sites but leaves within a second, as the further step that uses that state up takes a second or no time. Where r²SCAN+rVV10 has a by-product leave within that second, its calculated exit is the further step, and gives no range. By our own criterion the inhibitor stays where a lone molecule takes the layer's form within 100 s at 100 Pa, and then can't return to the gas within a second. A form that loses an H to a metal, or an acidic one to a bare metallic nitride's N or a metal's adsorbed O (whose hop to the metal is assumed), stays instead unless it's over 0.2 eV uphill in free energy, with that H adsorbed or gone as H₂ at 0.1 Pa, and always where we lack the H's energy. The layer is then taken to be complete, unless heat removes one of its molecules, or takes one over the top of a scission on a metal (other than a β hydrogen's), within a second, which may only thin it, and the precursor then has no rate. Nor has it where a form that wouldn't last crosses such a top, or loses one of two fragments other than H, sooner than it returns to the gas. Otherwise, where no form stays the surface is taken to be clean, though a few molecules may still break there, and where only another form does, whose layer wasn't calculated, the precursor has no rate. A layer is full by our own cut-off on what a further molecule gains, and a missing molecule's site is as it was before the inhibitor came. Further bonds, cross-links and reactions of a molecule's leftover ligands are left out, and only a few sorts of loss were searched. A form that has given off a by-product is assumed not to return, though on a hydroxylated oxide it might, by taking a neighbouring OH's proton.", "the_inhibitor's_fate": {"Ru(0001)": {"r²SCAN+rVV10": ["thins or decomposes", "thins or decomposes", "thins or decomposes"], "rev-vdW-DF2": ["thins or decomposes", "thins or decomposes", "thins or decomposes"], "optB88-vdW": ["thins or decomposes", "thins or decomposes", "thins or decomposes"]}, "SiO₂": {"r²SCAN+rVV10": ["reacts too slowly to stay", "reacts too slowly to stay", "reacts too slowly to stay"], "rev-vdW-DF2": ["reacts too slowly to stay", "reacts too slowly to stay", "reacts too slowly to stay"], "optB88-vdW": ["reacts too slowly to stay", "reacts too slowly to stay", "reacts too slowly to stay"], "HSE06-D3(BJ)": ["reacts too slowly to stay", "reacts too slowly to stay", "reacts too slowly to stay"], "ωB97M-V": ["reacts too slowly to stay", "reacts too slowly to stay", "reacts too slowly to stay"]}}, "log10_of_the_precursor's_uptake_on_Ru(0001)_over_that_on_SiO₂": {"without the inhibitor": {"r²SCAN+rVV10": ["0.0 to 4.4", "0.2 to 7.4", "0.9 to 8.5"], "rev-vdW-DF2": ["0.5 to 6.6", "1.4 to 9.2", "2.1 to 9.3"], "optB88-vdW": [0.9, "0.0 to 4.6", "0.0 to 5.8"], "spread": [5.7, 4.6, 3.5]}}, "at_250_C": {"the inhibitor": "By r²SCAN+rVV10, on Ru(0001) the inhibitor thins or decomposes, and on SiO₂ it reacts too slowly to stay. On Ru(0001) heat breaks up a better-held molecule of the layer in very roughly 10^-6 s (C₄H₉S* → C₄H₉* + S*, +0.2 eV), though its fragments may rejoin. What that leaves can differ from the calculated gap.", "without the inhibitor": "By r²SCAN+rVV10, on Ru(0001) the precursor binds by 3.4 eV and stays, and is assumed to be taken up at every collision, which is an upper limit, as any barrier on its way in is left out. On Ru(0001) its bound state already has a bond far longer than in the gas, and so is partly reacted. On SiO₂ the precursor is taken up by reacting (O–H* + Ru(PhEt)(Et-chd) → O–Ru(PhEt)(Et-chd·H)*), at very roughly 10^-3 s⁻¹, or at very roughly 10^4 s⁻¹ if that product, which can fall back, is used up at once. On SiO₂ the top is approximate, so the rate is rough. On SiO₂ part of that reaction's way has no calculated top, so the rate may be too high. On SiO₂ that reaction may have an easier way than the one that is given, so the rate may be too low. Its calculated uptake is left undecided between the two by r²SCAN+rVV10 and optB88-vdW, but at least tenfold faster on Ru(0001) by rev-vdW-DF2."}}, "run_times": {"about": "Measured hours of all the calculations that this pair draws on, most of which other records share. A card is a GPU.", "programs": ["dft", "dft", "PET-MAD-S 1.6.0", "dft-python", "simple-dftd3 1.7"], "r²SCAN+rVV10": {"core_hours": 2437.72, "card_hours": 0.61}, "rev-vdW-DF2": {"core_hours": 223.67}, "optB88-vdW": {"core_hours": 284.84}, "HSE06-D3(BJ)": {"core_hours": 0.15, "card_hours": 0.22}, "ωB97M-V": {"core_hours": 0.53, "card_hours": 0.52}, "searches, and other runs": {"core_hours": 1078.55, "card_hours": 0.33}}}